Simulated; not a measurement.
{"material": "amorphous SiO₂/largely crystalline HfO₂ with an oxide layer of 50% Al and 50% Bi", "family": "dipole layers between amorphous silica and largely crystalline hafnia", "design": {"dopant": "Bi", "codopant": "Al", "share": 50}, "added_cations_1e14_per_cm2": {"Al": 3.63, "Bi": 3.63}, "method": "Learned potentials made this structure. NEP89 quenched the two films, and PET-MAD relaxed them, and then, with every mass set to 25 u, melted the middle of the stack at 5000 K, held it at 3200 K for 4.5 ps, cooled it to 1400 K in 9 ps and then to 100 K, and relaxed it. r²SCAN at 500 eV (PAW, Γ point, dipole correction) then relaxed it for up to 12 steps, towards 0.12 eV/Å. Atoms tagged 0 stayed where the potentials put them, and those tagged 2 moved as one body. The undoped stacks' and crystalline oxides' values were calculated beforehand in the DFT code, with the same PAW files. A threshold shift is the vacuum step of a blank, which is the same stack with a layer of HfO₂, less this stack's.", "check_against_measurements": "This method missed its check: for six elements, differences between mean shifts were 0.32 V off, where 0.25 was allowed and predicting no change gives 0.44. That supports a large change's direction, and not its size. The other quantities are unchecked. Measured with Al alone, in other stacks: +40 mV for each 10¹⁴/cm² (Suarez-Segovia et al., IEEE Electron Device Letters), and +0.12 V for 0.56 nm of its oxide (Zheng et al., IEEE Transactions on Electron Devices, 2022). No measured shift was compared for Bi.", "limits": "There is no silicon channel, gate metal or fixed charge, and the layer was put at the interface by hand. The potentials have no explicit long-range electrostatics. PET-MAD's energies favour large dipoles more than r²SCAN's do, so it probably exaggerates differences between layers. The slab's free faces can set its gap. The melt's height is fixed by an assumed volume for each oxide, which the added thickness mostly repeats.", "note": "This is one small glass. Its step scatters from glass to glass by 0.6 to 1.2 V, depending on the layer, so only the mean of many is a prediction. A state's shares are as the DFT code divides it among the atoms, and another division would give other shares.", "zero_of_the_shifts": "The blank only adds HfO₂ to HfO₂, which should shift nothing, yet its vacuum step lies 0.26 ± 0.05 V from that of the stack with no layer, for an unknown cause. So the zero of these shifts is unsure by about that much, and those from the blank were mostly more negative than the measured ones.", "threshold_shift_of_all_cells_V": {"mean": -0.333, "standard_error": 0.073, "cells": 126, "mean_from_the_stack_with_no_layer": -0.07}, "r2SCAN": {"vacuum_step_hafnia_less_silica_eV": -1.085, "slab_gap_eV": 3.678, "highest_filled_state_shares": {"Si": 0.0, "O": 0.95, "Hf": 0.05, "Al": 0.0, "Bi": 0.0}, "lowest_empty_state_shares": {"Si": 0.01, "O": 0.41, "Hf": 0.08, "Al": 0.01, "Bi": 0.5}, "threshold_shift_V": -1.057, "largest_force_left_eV_per_angstrom": 0.096, "dopants": {"Al": {"effective_coordination_number": 3.86, "oxygen_bond_angstrom": 1.771, "share_of_its_oxygens_on_Si": 0.8, "share_of_its_oxygens_on_Hf": 0.27}, "Bi": {"effective_coordination_number": 4.0, "oxygen_bond_angstrom": 2.225, "share_of_its_oxygens_on_Si": 0.53, "share_of_its_oxygens_on_Hf": 0.65}}, "Si_O_Si_bridges": 35, "oxygens_on_one_Si": 26, "O_O_bonds": 0}, "structure_from_the_learned_potentials": {"cell_angstrom": [10.5, 10.5, 29.0], "elements": "Si Si O O O Si O Si Si O O Si O O Si O O O O O O Si O O Si Si Si Si O O O Si O O O O Si O Si O O O O O Si O O O Si O O Si O Si O O Si O O O Si O Si O O O O O Si O Si O Hf O Hf O O O O O O O O O Hf Hf Hf Hf O O O O O O O Hf Hf Hf O O O O O Hf Hf O O O O Hf O Hf O O O Hf O Hf Hf O Hf O O Hf O O O O Hf Hf Hf O Hf O O O O O Hf O Hf O O O Al Al O O O Al Bi O Bi O Al O O O O O Bi O O Bi", "tags": "11010011101110000100101101000010011000100000001101111100010111110011101111111111112121212122211211222122222122221212212212121221212111212111122211111111111111111111", "positions_angstrom": [[2.159, 4.629, 15.384], [5.766, 7.546, 9.479], [6.332, 1.3, 5.184], [2.278, 5.677, 10.084], [5.314, 8.679, 8.391], [4.929, 1.329, 6.038], [5.755, 9.438, 13.397], [8.088, 4.271, 10.523], [4.094, 1.391, 10.687], [9.841, 3.925, 6.911], [7.224, 5.563, 11.107], [8.193, 7.568, 16.536], [9.616, 4.251, 10.978], [1.359, 10.039, 5.43], [8.41, 9.022, 7.378], [3.289, 8.158, 5.611], [5.456, 6.79, 6.407], [1.72, 8.481, 17.744], [3.045, 9.826, 7.624], [9.927, 9.384, 6.949], [4.518, 6.714, 10.02], [8.284, 3.799, 7.373], [4.831, 1.102, 12.159], [2.67, 8.069, 20.151], [10.483, 0.13, 6.076], [9.905, 8.352, 12.509], [7.74, 1.018, 5.958], [6.879, 6.454, 7.102], [4.402, 2.863, 6.118], [0.426, 1.409, 6.946], [4.483, 2.884, 10.285], [3.821, 6.833, 6.39], [3.861, 0.31, 5.347], [4.732, 4.927, 12.133], [8.818, 6.003, 16.294], [8.003, 7.577, 6.773], [0.567, 2.962, 7.337], [3.082, 6.84, 7.868], [1.197, 2.264, 10.324], [7.867, 2.301, 6.945], [8.279, 9.181, 8.97], [9.19, 0.723, 5.205], [6.716, 6.516, 8.721], [3.444, 5.372, 5.763], [4.472, 10.071, 8.397], [1.948, 3.514, 6.763], [1.941, 3.534, 11.073], [4.601, 0.06, 9.915], [2.856, 9.693, 5.993], [0.816, 7.806, 11.899], [6.842, 4.821, 13.661], [3.02, 6.974, 9.448], [6.445, 8.305, 10.699], [2.509, 9.179, 18.943], [8.104, 3.951, 8.964], [0.556, 2.949, 8.955], [3.469, 4.04, 6.713], [10.078, 9.786, 13.185], [7.447, 10.14, 6.74], [9.399, 8.561, 16.829], [6.315, 4.627, 12.141], [0.196, 1.437, 11.298], [2.296, 8.499, 11.699], [7.126, 3.272, 11.515], [3.98, 4.497, 8.218], [5.157, 0.792, 7.571], [2.501, 8.38, 10.067], [7.289, 0.068, 11.419], [6.187, 0.307, 12.67], [7.414, 4.981, 6.677], [7.746, 9.238, 10.534], [8.94, 8.478, 11.255], [7.518, 6.685, 19.748], [8.977, 2.04, 15.494], [7.062, 1.257, 16.09], [2.419, 2.281, 20.08], [1.29, 10.154, 19.473], [5.119, 1.541, 16.093], [7.188, 7.516, 17.817], [2.922, 5.526, 16.467], [8.184, 4.949, 18.77], [0.132, 6.468, 18.449], [2.432, 9.547, 23.808], [0.679, 1.617, 13.962], [2.429, 2.863, 22.282], [0.518, 2.284, 15.962], [5.929, 8.111, 22.288], [7.808, 1.281, 19.631], [4.18, 6.708, 21.802], [6.072, 2.651, 20.201], [9.431, 9.543, 23.812], [7.679, 9.23, 21.995], [2.429, 1.486, 23.754], [9.158, 7.944, 20.065], [2.449, 5.252, 13.901], [4.182, 0.197, 23.379], [8.475, 5.686, 14.305], [6.193, 3.938, 18.427], [2.43, 6.737, 23.757], [0.68, 9.23, 21.992], [0.683, 6.709, 21.801], [5.775, 5.446, 19.738], [0.68, 3.98, 21.989], [5.93, 2.863, 22.282], [7.681, 0.196, 23.38], [2.427, 4.295, 23.808], [7.678, 6.71, 21.801], [1.729, 0.893, 16.64], [4.179, 1.459, 21.798], [7.68, 5.446, 23.381], [0.682, 1.458, 21.796], [9.43, 2.862, 22.282], [9.378, 2.558, 20.214], [5.931, 4.291, 23.811], [6.12, 8.116, 20.096], [4.179, 5.447, 23.383], [7.681, 1.458, 21.797], [5.706, 9.082, 18.26], [0.681, 5.446, 23.38], [9.43, 6.733, 23.755], [0.544, 1.578, 19.585], [4.18, 3.981, 21.994], [3.822, 10.119, 18.669], [9.43, 8.112, 22.286], [7.032, 10.076, 16.975], [4.183, 9.233, 21.991], [9.43, 1.482, 23.75], [9.391, 0.185, 19.036], [2.431, 8.113, 22.285], [4.332, 1.559, 19.615], [0.681, 0.197, 23.378], [0.212, 2.91, 17.962], [9.924, 4.904, 17.74], [6.074, 0.244, 19.417], [5.929, 9.541, 23.816], [7.399, 2.308, 17.857], [9.431, 4.293, 23.809], [0.6, 4.466, 15.913], [4.625, 6.474, 16.487], [2.516, 3.034, 15.374], [10.345, 8.646, 18.563], [5.931, 1.481, 23.749], [7.681, 3.981, 21.992], [5.927, 6.732, 23.757], [0.809, 0.429, 12.662], [3.437, 4.228, 9.898], [3.305, 7.507, 12.411], [4.358, 7.346, 18.28], [2.225, 9.984, 12.303], [5.794, 8.299, 14.656], [3.341, 1.006, 15.253], [4.896, 6.757, 14.435], [0.758, 5.187, 11.919], [9.45, 7.074, 13.379], [3.876, 6.09, 13.176], [7.405, 7.634, 15.105], [5.039, 8.554, 16.23], [6.952, 1.159, 13.872], [4.43, 3.01, 18.331], [2.498, 1.285, 10.22], [3.631, 6.046, 19.782], [5.896, 5.059, 16.807], [9.641, 4.254, 13.672], [8.985, 2.197, 13.252]]}, "structure_after_r2SCAN": {"cell_angstrom": [10.5, 10.5, 29.0], "elements": "Si Si O O O Si O Si Si O O Si O O Si O O O O O O Si O O Si Si Si Si O O O Si O O O O Si O Si O O O O O Si O O O Si O O Si O Si O O Si O O O Si O Si O O O O O Si O Si O Hf O Hf O O O O O O O O O Hf Hf Hf Hf O O O O O O O Hf Hf Hf O O O O O Hf Hf O O O O Hf O Hf O O O Hf O Hf Hf O Hf O O Hf O O O O Hf Hf Hf O Hf O O O O O Hf O Hf O O O Al Al O O O Al Bi O Bi O Al O O O O O Bi O O Bi", "tags": "11010011101110000100101101000010011000100000001101111100010111110011101111111111112121212122211211222122222122221212212212121221212111212111122211111111111111111111", "positions_angstrom": [[2.354, 4.637, 15.335], [5.793, 7.563, 9.486], [6.332, 1.3, 5.184], [2.327, 5.692, 10.1], [5.314, 8.679, 8.391], [4.929, 1.329, 6.038], [5.899, 9.496, 13.386], [8.163, 4.319, 10.512], [4.167, 1.419, 10.677], [9.841, 3.925, 6.911], [7.328, 5.614, 11.136], [8.41, 7.593, 16.487], [9.702, 4.335, 10.927], [1.359, 10.039, 5.43], [8.41, 9.022, 7.378], [3.289, 8.158, 5.611], [5.456, 6.79, 6.407], [1.949, 8.481, 17.684], [3.045, 9.826, 7.624], [9.927, 9.384, 6.949], [4.557, 6.708, 10.022], [8.284, 3.799, 7.373], [4.917, 1.132, 12.149], [2.897, 8.083, 20.093], [10.483, 0.13, 6.076], [9.994, 8.382, 12.474], [7.74, 1.018, 5.958], [6.879, 6.454, 7.102], [4.402, 2.863, 6.118], [0.426, 1.409, 6.946], [4.552, 2.924, 10.313], [3.821, 6.833, 6.39], [3.861, 0.31, 5.347], [4.854, 4.962, 12.156], [9.028, 6.025, 16.245], [8.003, 7.577, 6.773], [0.567, 2.962, 7.337], [3.082, 6.84, 7.868], [1.247, 2.276, 10.299], [7.867, 2.301, 6.945], [8.279, 9.181, 8.97], [9.19, 0.723, 5.205], [6.716, 6.516, 8.721], [3.444, 5.372, 5.763], [4.472, 10.071, 8.397], [1.948, 3.514, 6.763], [1.985, 3.542, 11.062], [4.639, 0.071, 9.912], [2.856, 9.693, 5.993], [0.899, 7.863, 11.833], [6.976, 4.787, 13.677], [3.065, 6.98, 9.446], [6.48, 8.317, 10.707], [2.732, 9.186, 18.884], [8.104, 3.951, 8.964], [0.556, 2.949, 8.955], [3.469, 4.04, 6.713], [10.183, 9.802, 13.177], [7.447, 10.14, 6.74], [9.63, 8.569, 16.772], [6.429, 4.648, 12.155], [0.267, 1.425, 11.264], [2.391, 8.54, 11.669], [7.217, 3.306, 11.491], [3.98, 4.497, 8.218], [5.157, 0.792, 7.571], [2.591, 8.411, 10.04], [7.354, 0.111, 11.372], [6.299, 0.368, 12.645], [7.414, 4.981, 6.677], [7.779, 9.253, 10.534], [8.988, 8.516, 11.254], [7.752, 6.707, 19.693], [9.159, 2.064, 15.444], [7.245, 1.275, 16.049], [2.649, 2.289, 20.019], [1.517, 10.167, 19.405], [5.299, 1.519, 16.073], [7.416, 7.54, 17.77], [3.165, 5.49, 16.418], [8.399, 4.976, 18.724], [0.334, 6.476, 18.393], [2.667, 9.553, 23.747], [0.808, 1.66, 13.893], [2.665, 2.869, 22.222], [0.717, 2.298, 15.918], [6.164, 8.118, 22.227], [8.041, 1.31, 19.575], [4.415, 6.714, 21.741], [6.311, 2.672, 20.138], [9.666, 9.549, 23.752], [7.914, 9.236, 21.934], [2.664, 1.492, 23.694], [9.391, 7.964, 20.005], [2.597, 5.304, 13.868], [4.417, 0.203, 23.319], [8.59, 5.715, 14.28], [6.42, 3.965, 18.376], [2.665, 6.743, 23.697], [0.915, 9.236, 21.931], [0.918, 6.715, 21.74], [5.998, 5.465, 19.692], [0.915, 3.986, 21.929], [6.165, 2.869, 22.222], [7.916, 0.202, 23.32], [2.663, 4.301, 23.748], [7.914, 6.716, 21.741], [1.933, 0.893, 16.538], [4.414, 1.465, 21.738], [7.916, 5.452, 23.32], [0.918, 1.464, 21.736], [9.665, 2.868, 22.221], [9.609, 2.571, 20.149], [6.166, 4.297, 23.751], [6.348, 8.132, 20.043], [4.415, 5.453, 23.322], [7.916, 1.464, 21.737], [5.925, 9.101, 18.214], [0.916, 5.452, 23.319], [9.666, 6.739, 23.694], [0.78, 1.589, 19.534], [4.416, 3.987, 21.934], [4.042, 10.13, 18.623], [9.665, 8.118, 22.226], [7.26, 10.09, 16.907], [4.418, 9.239, 21.93], [9.665, 1.488, 23.69], [9.616, 0.198, 18.978], [2.666, 8.119, 22.224], [4.566, 1.576, 19.555], [0.916, 0.203, 23.318], [0.43, 2.906, 17.903], [10.137, 4.919, 17.691], [6.304, 0.269, 19.352], [6.165, 9.547, 23.756], [7.61, 2.338, 17.792], [9.666, 4.299, 23.749], [0.802, 4.475, 15.864], [4.834, 6.492, 16.433], [2.707, 3.043, 15.279], [10.571, 8.676, 18.51], [6.166, 1.487, 23.689], [7.916, 3.987, 21.932], [6.162, 6.738, 23.697], [0.906, 0.444, 12.63], [3.474, 4.23, 9.895], [3.386, 7.552, 12.399], [4.598, 7.344, 18.232], [2.335, 10.027, 12.266], [5.976, 8.351, 14.634], [3.542, 1.015, 15.158], [5.068, 6.82, 14.387], [0.842, 5.224, 11.919], [9.57, 7.072, 13.315], [4.011, 6.154, 13.157], [7.586, 7.659, 15.072], [5.235, 8.588, 16.205], [7.081, 1.224, 13.826], [4.652, 3.042, 18.288], [2.573, 1.334, 10.162], [3.87, 6.048, 19.728], [6.123, 5.088, 16.754], [9.789, 4.302, 13.649], [9.139, 2.252, 13.231]]}, "run_times": ["melt and quench of 2 cells with the learned potential PET-MAD, 64 runs (164 atoms): 3,528 to 5,524 s each on 4 vCPUs (AMD EPYC).", "r²SCAN relaxation, 128 runs (164 atoms): 132 to 892 s each on 16 vCPUs (AMD EPYC, Intel Xeon).", "HSE06 single point, 4 runs (164 atoms): 434 to 742 s each on 16 vCPUs (AMD EPYC, Intel Xeon)."]}